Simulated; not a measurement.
{"material": "amorphous B₀.₉Al₀.₁O₁.₂₉N₀.₁₄ on GaN", "family": "amorphous insulators on GaN and silicon carbide", "design": {"channel": "GaN", "host": "B", "guest": "Al", "share": 0.1, "nitrogen": 0.1}, "what": "one periodic stack of amorphous B₀.₉Al₀.₁O₁.₂₉N₀.₁₄ and GaN(0001), with two interfaces", "formula": "Al6Ga120B53H18N129O84", "method": "Quenched from the melt with the learned potential PET-MAD, and partly relaxed in r²SCAN with the channel's inner planes held. The barriers use this stack's line-up, HSE06 edges for the channel, and dielectric-dependent PBE0 edges for the vibrating glass. The channel is two mirrored halves, whose backs are capped with hydrogen and face each other across a gap.", "check_against_measurements": {"summary": "Barriers for holes were compared with 18 photoemission values from three groups, mostly of simple oxides on GaN. A change of insulator within one group's values was 0.63 eV off, against 1.03 eV for predicting no change, but among the metal oxides alone it was hardly better than predicting no change. Barriers for electrons failed the same check (1.6 eV off, no better than no change), and oxynitrides, the interface's own dipole and the other properties are unchecked.", "properties": {"barrier for holes": {"bar": "missed, with an error in a change of 0.63 eV, where 0.5 was allowed and predicting no change gives 1.03", "least_change_taken_as_resolved": "0.65 eV"}}, "failed": {"barrier for electrons": "an error in a change of 1.63 eV, against a bar of 0.50 and 1.60 for predicting no change"}}, "known_limit": "Against 12 measured cases on GaN and SiC, ten of this method's conduction edges were within about 0.8 eV, as often high as low. MgO's was about 3 eV too low, and that of an oxide of Al and Ti 1.5 eV too high. So a change in the barrier for electrons between insulators was no better than predicting none.", "caveats": ["By our own rule, a cell is partly crystallised if its cations' strongest Bragg peak is over half a perfect crystal's. Glassy ones have 0.15 to 0.4 of it, and some lie between.", "The hybrid's gaps of these glasses can miss those of real films by about 2 eV either way. Silica's is 9.9 eV against a measured 8.9 (Afanas'ev and Stesmans, 2000), and MgO's barriers on GaN are 2.3 eV for holes and 0.1 for electrons, against a measured 1.2 and 2.8 (Supardan and colleagues, 2019)."], "quench_ps": 13.8, "partly_crystallised": false, "strongest_bragg_peak_of_the_cations": 0.16, "barriers_ev": {"electrons": 4.279, "holes": 1.507}, "r2scan_gap_at_one_k_point_ev": 1.162, "largest_force_left_ev_angstrom": 0.186, "structure_from_learned_potential": {"lattice_angstrom": [[9.567, 5.524, 0.0], [-9.567, 5.524, 0.0], [0.0, 0.0, 49.729]], "sites_fractional": [["Ga", 0.9974, 0.5019, 0.5627], ["Ga", 0.1654, 0.8365, 0.5616], ["Ga", 0.0016, 0.9948, 0.5643], ["Ga", 0.1669, 0.3377, 0.5606], ["Ga", 0.3263, 0.6709, 0.5649], ["Ga", 0.3358, 0.1755, 0.5647], ["Ga", 0.5026, 0.5075, 0.5618], ["Ga", 0.6604, 0.8281, 0.5637], ["Ga", 0.4977, 0.9998, 0.5669], ["Ga", 0.6645, 0.3317, 0.5636], ["Ga", 0.8303, 0.6614, 0.5607], ["Ga", 0.8447, 0.1672, 0.564], ["N", 0.1636, 0.6697, 0.5492], ["N", 0.3345, 0.0074, 0.5526], ["N", 0.1663, 0.167, 0.5515], ["N", 0.3338, 0.5067, 0.5511], ["N", 0.496, 0.8352, 0.5521], ["N", 0.4998, 0.3382, 0.5507], ["N", 0.6662, 0.6681, 0.5492], ["N", 0.8323, 0.9935, 0.552], ["N", 0.6703, 0.1625, 0.5532], ["N", 0.829, 0.4931, 0.55], ["N", 0.9964, 0.829, 0.5494], ["N", 0.001, 0.338, 0.55], ["Ga", 0.1664, 0.6667, 0.5111], ["Ga", 0.3343, 0.0014, 0.5124], ["Ga", 0.1668, 0.1658, 0.5119], ["Ga", 0.3338, 0.502, 0.5116], ["Ga", 0.499, 0.8337, 0.5126], ["Ga", 0.5001, 0.3339, 0.5116], ["Ga", 0.6665, 0.6672, 0.5109], ["Ga", 0.8331, 0.9985, 0.5124], ["Ga", 0.6671, 0.1653, 0.5129], ["Ga", 0.8329, 0.4986, 0.5113], ["Ga", 0.9996, 0.8328, 0.511], ["Ga", 0.9994, 0.3341, 0.5112], ["N", 0.0, 0.5, 0.4991], ["N", 0.1667, 0.8333, 0.4991], ["N", 0.0, 0.0, 0.4991], ["N", 0.1667, 0.3333, 0.4991], ["N", 0.3333, 0.6667, 0.4991], ["N", 0.3333, 0.1667, 0.4991], ["N", 0.5, 0.5, 0.4991], ["N", 0.6667, 0.8333, 0.4991], ["N", 0.5, 0.0, 0.4991], ["N", 0.6667, 0.3333, 0.4991], ["N", 0.8333, 0.6667, 0.4991], ["N", 0.8333, 0.1667, 0.4991], ["Ga", 0.0, 0.5, 0.4598], ["Ga", 0.1667, 0.8333, 0.4598], ["Ga", 0.0, 0.0, 0.4598], ["Ga", 0.1667, 0.3333, 0.4598], ["Ga", 0.3333, 0.6667, 0.4598], ["Ga", 0.3333, 0.1667, 0.4598], ["Ga", 0.5, 0.5, 0.4598], ["Ga", 0.6667, 0.8333, 0.4598], ["Ga", 0.5, 0.0, 0.4598], ["Ga", 0.6667, 0.3333, 0.4598], ["Ga", 0.8333, 0.6667, 0.4598], ["Ga", 0.8333, 0.1667, 0.4598], ["N", 0.1667, 0.6667, 0.4469], ["N", 0.3333, 1.0, 0.4469], ["N", 0.1667, 0.1667, 0.4469], ["N", 0.3333, 0.5, 0.4469], ["N", 0.5, 0.8333, 0.4469], ["N", 0.5, 0.3333, 0.4469], ["N", 0.6667, 0.6667, 0.4469], ["N", 0.8333, 1.0, 0.4469], ["N", 0.6667, 0.1667, 0.4469], ["N", 0.8333, 0.5, 0.4469], ["N", 0.0, 0.8333, 0.4469], ["N", 1.0, 0.3333, 0.4469], ["Ga", 0.1667, 0.6667, 0.4075], ["Ga", 0.3333, 1.0, 0.4075], ["Ga", 0.1667, 0.1667, 0.4075], ["Ga", 0.3333, 0.5, 0.4075], ["Ga", 0.5, 0.8333, 0.4075], ["Ga", 0.5, 0.3333, 0.4075], ["Ga", 0.6667, 0.6667, 0.4075], ["Ga", 0.8333, 1.0, 0.4075], ["Ga", 0.6667, 0.1667, 0.4075], ["Ga", 0.8333, 0.5, 0.4075], ["Ga", 0.0, 0.8333, 0.4075], ["Ga", 1.0, 0.3333, 0.4075], ["N", 0.0, 0.5, 0.3947], ["N", 0.1667, 0.8333, 0.3947], ["N", 0.0, 0.0, 0.3947], ["N", 0.1667, 0.3333, 0.3947], ["N", 0.3333, 0.6667, 0.3947], ["N", 0.3333, 0.1667, 0.3947], ["N", 0.5, 0.5, 0.3947], ["N", 0.6667, 0.8333, 0.3947], ["N", 0.5, 0.0, 0.3947], ["N", 0.6667, 0.3333, 0.3947], ["N", 0.8333, 0.6667, 0.3947], ["N", 0.8333, 0.1667, 0.3947], ["Ga", 0.0, 0.5, 0.3553], ["Ga", 0.1667, 0.8333, 0.3553], ["Ga", 0.0, 0.0, 0.3553], ["Ga", 0.1667, 0.3333, 0.3553], ["Ga", 0.3333, 0.6667, 0.3553], ["Ga", 0.3333, 0.1667, 0.3553], ["Ga", 0.5, 0.5, 0.3553], ["Ga", 0.6667, 0.8333, 0.3553], ["Ga", 0.5, 0.0, 0.3553], ["Ga", 0.6667, 0.3333, 0.3553], ["Ga", 0.8333, 0.6667, 0.3553], ["Ga", 0.8333, 0.1667, 0.3553], ["N", 0.1667, 0.6667, 0.3424], ["N", 0.3333, 1.0, 0.3424], ["N", 0.1667, 0.1667, 0.3424], ["N", 0.3333, 0.5, 0.3424], ["N", 0.5, 0.8333, 0.3424], ["N", 0.5, 0.3333, 0.3424], ["N", 0.6667, 0.6667, 0.3424], ["N", 0.8333, 1.0, 0.3424], ["N", 0.6667, 0.1667, 0.3424], ["N", 0.8333, 0.5, 0.3424], ["N", 0.0, 0.8333, 0.3424], ["N", 1.0, 0.3333, 0.3424], ["H", 0.3333, 1.0, 0.3219], ["H", 0.1667, 0.1667, 0.3219], ["H", 0.3333, 0.5, 0.3219], ["H", 0.5, 0.8333, 0.3219], ["H", 0.6667, 0.6667, 0.3219], ["H", 0.6667, 0.1667, 0.3219], ["H", 0.8333, 0.5, 0.3219], ["H", 0.0, 0.8333, 0.3219], ["H", 1.0, 0.3333, 0.3219], ["Ga", 0.0016, 0.5002, 0.9992], ["Ga", 0.1601, 0.8265, 0.9993], ["Ga", 0.9975, 0.9994, 0.0021], ["Ga", 0.1679, 0.3254, 0.9981], ["Ga", 0.3317, 0.6683, 0.0], ["Ga", 0.3287, 0.1646, 0.006], ["Ga", 0.4916, 0.4952, 0.0015], ["Ga", 0.6599, 0.8265, 0.0008], ["Ga", 0.5019, 0.0035, 0.9992], ["Ga", 0.6616, 0.3253, 0.998], ["Ga", 0.8284, 0.6638, 0.9992], ["Ga", 0.8345, 0.1664, 0.0005], ["N", 0.1676, 0.6661, 0.0135], ["N", 0.3291, 0.9963, 0.0121], ["N", 0.1648, 0.1637, 0.0155], ["N", 0.3285, 0.4982, 0.0126], ["N", 0.4991, 0.8358, 0.0127], ["N", 0.4974, 0.333, 0.0126], ["N", 0.6591, 0.6601, 0.0132], ["N", 0.8248, 0.9936, 0.0127], ["N", 0.6682, 0.1668, 0.0134], ["N", 0.8282, 0.4954, 0.0111], ["N", 0.9952, 0.8301, 0.0128], ["N", 0.0046, 0.333, 0.0119], ["Ga", 0.1669, 0.6663, 0.0523], ["Ga", 0.3327, 0.9977, 0.0524], ["Ga", 0.1657, 0.167, 0.0538], ["Ga", 0.3319, 0.4995, 0.0521], ["Ga", 0.5, 0.834, 0.0521], ["Ga", 0.5015, 0.3346, 0.0528], ["Ga", 0.6664, 0.6662, 0.0525], ["Ga", 0.8317, 0.9994, 0.0523], ["Ga", 0.6671, 0.1669, 0.0521], ["Ga", 0.8328, 0.4992, 0.0512], ["Ga", 0.9996, 0.8327, 0.0521], ["Ga", 0.0014, 0.3339, 0.0515], ["N", 0.0, 0.5, 0.0651], ["N", 0.1667, 0.8333, 0.0651], ["N", 0.0, 0.0, 0.0651], ["N", 0.1667, 0.3333, 0.0651], ["N", 0.3333, 0.6667, 0.0651], ["N", 0.3333, 0.1667, 0.0651], ["N", 0.5, 0.5, 0.0651], ["N", 0.6667, 0.8333, 0.0651], ["N", 0.5, 0.0, 0.0651], ["N", 0.6667, 0.3333, 0.0651], ["N", 0.8333, 0.6667, 0.0651], ["N", 0.8333, 0.1667, 0.0651], ["Ga", 0.0, 0.5, 0.1045], ["Ga", 0.1667, 0.8333, 0.1045], ["Ga", 0.0, 0.0, 0.1045], ["Ga", 0.1667, 0.3333, 0.1045], ["Ga", 0.3333, 0.6667, 0.1045], ["Ga", 0.3333, 0.1667, 0.1045], ["Ga", 0.5, 0.5, 0.1045], ["Ga", 0.6667, 0.8333, 0.1045], ["Ga", 0.5, 0.0, 0.1045], ["Ga", 0.6667, 0.3333, 0.1045], ["Ga", 0.8333, 0.6667, 0.1045], ["Ga", 0.8333, 0.1667, 0.1045], ["N", 0.1667, 0.6667, 0.1173], ["N", 0.3333, 1.0, 0.1173], ["N", 0.1667, 0.1667, 0.1173], ["N", 0.3333, 0.5, 0.1173], ["N", 0.5, 0.8333, 0.1173], ["N", 0.5, 0.3333, 0.1173], ["N", 0.6667, 0.6667, 0.1173], ["N", 0.8333, 1.0, 0.1173], ["N", 0.6667, 0.1667, 0.1173], ["N", 0.8333, 0.5, 0.1173], ["N", 0.0, 0.8333, 0.1173], ["N", 1.0, 0.3333, 0.1173], ["Ga", 0.1667, 0.6667, 0.1567], ["Ga", 0.3333, 1.0, 0.1567], ["Ga", 0.1667, 0.1667, 0.1567], ["Ga", 0.3333, 0.5, 0.1567], ["Ga", 0.5, 0.8333, 0.1567], ["Ga", 0.5, 0.3333, 0.1567], ["Ga", 0.6667, 0.6667, 0.1567], ["Ga", 0.8333, 1.0, 0.1567], ["Ga", 0.6667, 0.1667, 0.1567], ["Ga", 0.8333, 0.5, 0.1567], ["Ga", 0.0, 0.8333, 0.1567], ["Ga", 1.0, 0.3333, 0.1567], ["N", 0.0, 0.5, 0.1696], ["N", 0.1667, 0.8333, 0.1696], ["N", 0.0, 0.0, 0.1696], ["N", 0.1667, 0.3333, 0.1696], ["N", 0.3333, 0.6667, 0.1696], ["N", 0.3333, 0.1667, 0.1696], ["N", 0.5, 0.5, 0.1696], ["N", 0.6667, 0.8333, 0.1696], ["N", 0.5, 0.0, 0.1696], ["N", 0.6667, 0.3333, 0.1696], ["N", 0.8333, 0.6667, 0.1696], ["N", 0.8333, 0.1667, 0.1696], ["Ga", 0.0, 0.5, 0.2089], ["Ga", 0.1667, 0.8333, 0.2089], ["Ga", 0.0, 0.0, 0.2089], ["Ga", 0.1667, 0.3333, 0.2089], ["Ga", 0.3333, 0.6667, 0.2089], ["Ga", 0.3333, 0.1667, 0.2089], ["Ga", 0.5, 0.5, 0.2089], ["Ga", 0.6667, 0.8333, 0.2089], ["Ga", 0.5, 0.0, 0.2089], ["Ga", 0.6667, 0.3333, 0.2089], ["Ga", 0.8333, 0.6667, 0.2089], ["Ga", 0.8333, 0.1667, 0.2089], ["N", 0.1667, 0.6667, 0.2218], ["N", 0.3333, 1.0, 0.2218], ["N", 0.1667, 0.1667, 0.2218], ["N", 0.3333, 0.5, 0.2218], ["N", 0.5, 0.8333, 0.2218], ["N", 0.5, 0.3333, 0.2218], ["N", 0.6667, 0.6667, 0.2218], ["N", 0.8333, 1.0, 0.2218], ["N", 0.6667, 0.1667, 0.2218], ["N", 0.8333, 0.5, 0.2218], ["N", 0.0, 0.8333, 0.2218], ["N", 1.0, 0.3333, 0.2218], ["H", 0.3333, 1.0, 0.2423], ["H", 0.1667, 0.1667, 0.2423], ["H", 0.3333, 0.5, 0.2423], ["H", 0.5, 0.8333, 0.2423], ["H", 0.6667, 0.6667, 0.2423], ["H", 0.6667, 0.1667, 0.2423], ["H", 0.8333, 0.5, 0.2423], ["H", 0.0, 0.8333, 0.2423], ["H", 1.0, 0.3333, 0.2423], ["B", 0.1773, 0.4016, 0.9021], ["O", 0.4609, 0.7763, 0.8093], ["O", 0.3018, 0.431, 0.694], ["B", 0.4461, 0.6818, 0.7895], ["B", 0.1113, 0.5982, 0.713], ["O", 0.8783, 0.2072, 0.6489], ["Al", 0.6088, 0.6342, 0.751], ["Al", 0.8186, 0.9298, 0.741], ["N", 0.42, 0.2526, 0.7351], ["Al", 0.3456, 0.3772, 0.6157], ["O", 0.0186, 0.5348, 0.5994], ["B", 0.8041, 0.1781, 0.9405], ["O", 0.5126, 0.2388, 0.6409], ["O", 0.4399, 0.6673, 0.7111], ["Al", 0.9888, 0.9532, 0.9134], ["B", 0.3756, 0.7459, 0.7102], ["O", 0.7869, 0.6175, 0.5957], ["O", 0.7941, 0.5693, 0.7911], ["B", 0.5942, 0.1841, 0.6503], ["O", 0.0642, 0.6588, 0.9236], ["O", 0.6253, 0.7804, 0.5993], ["N", 0.7582, 0.1543, 0.916], ["O", 0.2821, 0.7308, 0.8427], ["B", 0.8552, 0.9202, 0.8643], ["O", 0.2681, 0.1849, 0.8178], ["B", 0.9744, 0.1658, 0.6538], ["O", 0.8088, 0.7789, 0.8687], ["O", 0.9368, 0.072, 0.7232], ["B", 0.8438, 0.4874, 0.7114], ["B", 0.6243, 0.1271, 0.9074], ["B", 0.6946, 0.0949, 0.7979], ["O", 0.0057, 0.0607, 0.9685], ["O", 0.3849, 0.2469, 0.6029], ["O", 0.447, 0.8842, 0.7163], ["B", 0.5491, 0.1548, 0.9506], ["B", 0.5724, 0.2007, 0.787], ["O", 0.8135, 0.9529, 0.8408], ["B", 0.257, 0.0937, 0.6767], ["B", 0.3094, 0.4049, 0.9459], ["O", 0.3164, 0.866, 0.6426], ["O", 0.2737, 0.2218, 0.6761], ["B", 0.4805, 0.976, 0.868], ["B", 0.808, 0.2206, 0.6701], ["O", 0.0643, 0.9644, 0.5971], ["B", 0.4146, 0.812, 0.8311], ["B", 0.0078, 0.7059, 0.6869], ["O", 0.3176, 0.5662, 0.786], ["B", 0.7639, 0.7611, 0.9501], ["O", 0.351, 0.4209, 0.6484], ["N", 0.7981, 0.1257, 0.8133], ["O", 0.5053, 0.9366, 0.8431], ["B", 0.0639, 0.6126, 0.7574], ["O", 0.7534, 0.7459, 0.7278], ["O", 0.7859, 0.3558, 0.7216], ["B", 0.5817, 0.9716, 0.7262], ["O", 0.9288, 0.7651, 0.6953], ["O", 0.0563, 0.5882, 0.7856], ["O", 0.51, 0.0309, 0.9633], ["O", 0.4473, 0.1702, 0.797], ["B", 0.6897, 0.4561, 0.779], ["B", 0.3095, 0.357, 0.6722], ["O", 0.0245, 0.5383, 0.9635], ["Al", 0.8692, 0.3428, 0.8493], ["B", 0.4852, 0.6545, 0.9588], ["B", 0.1979, 0.1971, 0.7963], ["O", 0.2181, 0.004, 0.656], ["O", 0.1104, 0.7636, 0.6683], ["O", 0.5934, 0.0848, 0.7832], ["B", 0.4374, 0.9628, 0.6291], ["O", 0.8063, 0.6835, 0.9635], ["B", 0.992, 0.9499, 0.7867], ["O", 0.1842, 0.3304, 0.5986], ["O", 0.0261, 0.8623, 0.7998], ["O", 0.759, 0.5466, 0.713], ["O", 0.0174, 0.7018, 0.7522], ["B", 0.5987, 0.6608, 0.6112], ["B", 0.4909, 0.3894, 0.7435], ["B", 0.8043, 0.6844, 0.6193], ["O", 0.0787, 0.2755, 0.8925], ["N", 0.5943, 0.4709, 0.7624], ["O", 0.9851, 0.1148, 0.6778], ["N", 0.834, 0.1923, 0.6969], ["O", 0.2821, 0.425, 0.9201], ["N", 0.94, 0.0226, 0.8833], ["B", 0.817, 0.6888, 0.7119], ["O", 0.6257, 0.1142, 0.7251], ["B", 0.7523, 0.6509, 0.8601], ["Al", 0.9608, 0.6991, 0.7859], ["O", 0.4975, 0.3249, 0.8349], ["B", 0.1143, 0.1506, 0.9523], ["B", 0.9754, 0.1632, 0.8793], ["O", 0.1242, 0.7871, 0.6], ["B", 0.0771, 0.5384, 0.8837], ["O", 0.5342, 0.1489, 0.9227], ["O", 0.949, 0.4457, 0.8776], ["O", 0.9757, 0.4469, 0.8238], ["B", 0.0537, 0.2273, 0.6094], ["B", 0.217, 0.8774, 0.6564], ["B", 0.0383, 0.4693, 0.8005], ["O", 0.6829, 0.6614, 0.632], ["O", 0.1345, 0.7934, 0.9635], ["O", 0.2616, 0.328, 0.7838], ["N", 0.6988, 0.5242, 0.8535], ["O", 0.5506, 0.0471, 0.6458], ["O", 0.6603, 0.9241, 0.7367], ["O", 0.8255, 0.8461, 0.9298], ["O", 0.0584, 0.8508, 0.9008], ["O", 0.5559, 0.714, 0.7737], ["O", 0.4468, 0.5109, 0.9569], ["B", 0.1383, 0.6569, 0.6019], ["B", 0.8368, 0.084, 0.8364], ["O", 0.6998, 0.3073, 0.8439], ["O", 0.8765, 0.8953, 0.7706], ["B", 0.5116, 0.2596, 0.6138], ["N", 0.9836, 0.5754, 0.7001], ["O", 0.2386, 0.6834, 0.7021], ["O", 0.7113, 0.2632, 0.6652], ["O", 0.1238, 0.6925, 0.8789], ["O", 0.6247, 0.2933, 0.5991], ["O", 0.9344, 0.1705, 0.5959], ["O", 0.63, 0.7556, 0.9614], ["B", 0.2538, 0.7779, 0.8659], ["O", 0.1071, 0.5506, 0.7393], ["B", 0.6361, 0.3849, 0.8441], ["O", 0.0694, 0.1871, 0.6345], ["O", 0.1242, 0.1051, 0.928], ["O", 0.4471, 0.9766, 0.6024], ["B", 0.039, 0.8444, 0.6091], ["O", 0.8541, 0.2044, 0.9642], ["O", 0.4883, 0.5299, 0.6007], ["O", 0.2911, 0.0521, 0.7013], ["O", 0.1847, 0.5231, 0.8927], ["O", 0.4686, 0.4984, 0.7297], ["O", 0.3864, 0.6866, 0.9641], ["O", 0.3445, 0.8987, 0.8781], ["O", 0.9066, 0.1911, 0.8566], ["O", 0.5864, 0.078, 0.8812], ["B", 0.9187, 0.1257, 0.7005], ["B", 0.0802, 0.7469, 0.9037], ["B", 0.0736, 0.6651, 0.9517], ["B", 0.7486, 0.2203, 0.7158], ["B", 0.4088, 0.231, 0.8171], ["O", 0.6826, 0.327, 0.7819], ["O", 0.6003, 0.2812, 0.9633], ["O", 0.2689, 0.6773, 0.5997], ["O", 0.937, 0.7777, 0.6282], ["B", 0.396, 0.5277, 0.7105], ["N", 0.2155, 0.2928, 0.9628], ["B", 0.3556, 0.152, 0.7189], ["O", 0.0858, 0.3869, 0.7897], ["O", 0.0736, 0.0942, 0.7874], ["B", 0.2234, 0.4268, 0.7861]]}, "structure_after_r2scan": {"lattice_angstrom": [[9.567, 5.524, 0.0], [-9.567, 5.524, 0.0], [0.0, 0.0, 49.729]], "sites_fractional": [["Ga", 0.999, 0.5017, 0.5631], ["Ga", 0.1658, 0.8354, 0.5619], ["Ga", 0.0029, 0.9939, 0.5649], ["Ga", 0.1669, 0.3361, 0.5618], ["Ga", 0.3281, 0.671, 0.5653], ["Ga", 0.3376, 0.1744, 0.5651], ["Ga", 0.5028, 0.506, 0.5627], ["Ga", 0.6612, 0.8271, 0.5642], ["Ga", 0.4993, 0.0003, 0.5668], ["Ga", 0.6661, 0.3318, 0.5633], ["Ga", 0.8311, 0.662, 0.5608], ["Ga", 0.8451, 0.1666, 0.5646], ["N", 0.1653, 0.6694, 0.5494], ["N", 0.3348, 0.0062, 0.5525], ["N", 0.1673, 0.1662, 0.5519], ["N", 0.3339, 0.5055, 0.5517], ["N", 0.4973, 0.8349, 0.5523], ["N", 0.5004, 0.3376, 0.5507], ["N", 0.6655, 0.6664, 0.5494], ["N", 0.8334, 0.9931, 0.5525], ["N", 0.6717, 0.1628, 0.553], ["N", 0.8312, 0.4943, 0.5501], ["N", 0.9979, 0.8293, 0.5495], ["N", 0.0022, 0.3372, 0.5504], ["Ga", 0.1666, 0.6668, 0.5113], ["Ga", 0.3342, 0.0013, 0.5125], ["Ga", 0.1669, 0.1658, 0.5122], ["Ga", 0.3337, 0.5018, 0.5121], ["Ga", 0.4992, 0.8337, 0.5128], ["Ga", 0.5, 0.3341, 0.5117], ["Ga", 0.6663, 0.6669, 0.5111], ["Ga", 0.8333, 0.9985, 0.5127], ["Ga", 0.6674, 0.1653, 0.513], ["Ga", 0.8333, 0.4989, 0.5114], ["Ga", 0.9998, 0.833, 0.5111], ["Ga", 0.9998, 0.3341, 0.5115], ["N", 0.0, 0.5, 0.4991], ["N", 0.1667, 0.8333, 0.4991], ["N", 0.0, 0.0, 0.4991], ["N", 0.1667, 0.3333, 0.4991], ["N", 0.3333, 0.6667, 0.4991], ["N", 0.3333, 0.1667, 0.4991], ["N", 0.5, 0.5, 0.4991], ["N", 0.6667, 0.8333, 0.4991], ["N", 0.5, 0.0, 0.4991], ["N", 0.6667, 0.3333, 0.4991], ["N", 0.8333, 0.6667, 0.4991], ["N", 0.8333, 0.1667, 0.4991], ["Ga", 0.0, 0.5, 0.4598], ["Ga", 0.1667, 0.8333, 0.4598], ["Ga", 0.0, 0.0, 0.4598], ["Ga", 0.1667, 0.3333, 0.4598], ["Ga", 0.3333, 0.6667, 0.4598], ["Ga", 0.3333, 0.1667, 0.4598], ["Ga", 0.5, 0.5, 0.4598], ["Ga", 0.6667, 0.8333, 0.4598], ["Ga", 0.5, 0.0, 0.4598], ["Ga", 0.6667, 0.3333, 0.4598], ["Ga", 0.8333, 0.6667, 0.4598], ["Ga", 0.8333, 0.1667, 0.4598], ["N", 0.1667, 0.6667, 0.4469], ["N", 0.3333, 1.0, 0.4469], ["N", 0.1667, 0.1667, 0.4469], ["N", 0.3333, 0.5, 0.4469], ["N", 0.5, 0.8333, 0.4469], ["N", 0.5, 0.3333, 0.4469], ["N", 0.6667, 0.6667, 0.4469], ["N", 0.8333, 1.0, 0.4469], ["N", 0.6667, 0.1667, 0.4469], ["N", 0.8333, 0.5, 0.4469], ["N", 0.0, 0.8333, 0.4469], ["N", 1.0, 0.3333, 0.4469], ["Ga", 0.1667, 0.6667, 0.4075], ["Ga", 0.3333, 1.0, 0.4075], ["Ga", 0.1667, 0.1667, 0.4075], ["Ga", 0.3333, 0.5, 0.4075], ["Ga", 0.5, 0.8333, 0.4075], ["Ga", 0.5, 0.3333, 0.4075], ["Ga", 0.6667, 0.6667, 0.4075], ["Ga", 0.8333, 1.0, 0.4075], ["Ga", 0.6667, 0.1667, 0.4075], ["Ga", 0.8333, 0.5, 0.4075], ["Ga", 0.0, 0.8333, 0.4075], ["Ga", 1.0, 0.3333, 0.4075], ["N", 0.0, 0.5, 0.3947], ["N", 0.1667, 0.8333, 0.3947], ["N", 0.0, 0.0, 0.3947], ["N", 0.1667, 0.3333, 0.3947], ["N", 0.3333, 0.6667, 0.3947], ["N", 0.3333, 0.1667, 0.3947], ["N", 0.5, 0.5, 0.3947], ["N", 0.6667, 0.8333, 0.3947], ["N", 0.5, 0.0, 0.3947], ["N", 0.6667, 0.3333, 0.3947], ["N", 0.8333, 0.6667, 0.3947], ["N", 0.8333, 0.1667, 0.3947], ["Ga", 0.0, 0.5, 0.3553], ["Ga", 0.1667, 0.8333, 0.3553], ["Ga", 0.0, 0.0, 0.3553], ["Ga", 0.1667, 0.3333, 0.3553], ["Ga", 0.3333, 0.6667, 0.3553], ["Ga", 0.3333, 0.1667, 0.3553], ["Ga", 0.5, 0.5, 0.3553], ["Ga", 0.6667, 0.8333, 0.3553], ["Ga", 0.5, 0.0, 0.3553], ["Ga", 0.6667, 0.3333, 0.3553], ["Ga", 0.8333, 0.6667, 0.3553], ["Ga", 0.8333, 0.1667, 0.3553], ["N", 0.1667, 0.6667, 0.3424], ["N", 0.3333, 1.0, 0.3424], ["N", 0.1667, 0.1667, 0.3424], ["N", 0.3333, 0.5, 0.3424], ["N", 0.5, 0.8333, 0.3424], ["N", 0.5, 0.3333, 0.3424], ["N", 0.6667, 0.6667, 0.3424], ["N", 0.8333, 1.0, 0.3424], ["N", 0.6667, 0.1667, 0.3424], ["N", 0.8333, 0.5, 0.3424], ["N", 0.0, 0.8333, 0.3424], ["N", 1.0, 0.3333, 0.3424], ["H", 0.3333, 1.0, 0.3219], ["H", 0.1667, 0.1667, 0.3219], ["H", 0.3333, 0.5, 0.3219], ["H", 0.5, 0.8333, 0.3219], ["H", 0.6667, 0.6667, 0.3219], ["H", 0.6667, 0.1667, 0.3219], ["H", 0.8333, 0.5, 0.3219], ["H", 0.0, 0.8333, 0.3219], ["H", 1.0, 0.3333, 0.3219], ["Ga", 0.0048, 0.4987, 0.0002], ["Ga", 0.1628, 0.8274, 0.9987], ["Ga", 0.0, 0.0024, 0.0016], ["Ga", 0.1721, 0.3224, 0.9992], ["Ga", 0.3353, 0.667, 0.0003], ["Ga", 0.3316, 0.1748, 0.0012], ["Ga", 0.4987, 0.4976, 0.0021], ["Ga", 0.664, 0.8297, 0.0013], ["Ga", 0.5026, 0.0039, 0.9991], ["Ga", 0.6621, 0.3246, 0.9985], ["Ga", 0.8304, 0.6617, 0.0002], ["Ga", 0.8368, 0.1676, 0.0004], ["N", 0.1717, 0.6679, 0.0136], ["N", 0.3303, 0.0018, 0.0107], ["N", 0.1666, 0.1617, 0.0161], ["N", 0.3317, 0.4976, 0.0131], ["N", 0.5014, 0.8366, 0.0128], ["N", 0.501, 0.3345, 0.0133], ["N", 0.6638, 0.6642, 0.0139], ["N", 0.8284, 0.996, 0.0127], ["N", 0.6701, 0.1665, 0.0136], ["N", 0.8312, 0.494, 0.0116], ["N", 0.9973, 0.8316, 0.0123], ["N", 0.0079, 0.332, 0.0123], ["Ga", 0.1677, 0.6671, 0.0522], ["Ga", 0.3324, 0.9999, 0.0511], ["Ga", 0.1669, 0.1666, 0.0537], ["Ga", 0.3321, 0.4994, 0.0522], ["Ga", 0.5001, 0.8343, 0.052], ["Ga", 0.5004, 0.3333, 0.0525], ["Ga", 0.6666, 0.6665, 0.0528], ["Ga", 0.8324, 0.9998, 0.0522], ["Ga", 0.6671, 0.1668, 0.0521], ["Ga", 0.8326, 0.4985, 0.0514], ["Ga", 0.0001, 0.8333, 0.0517], ["Ga", 0.0019, 0.3335, 0.0516], ["N", 0.0, 0.5, 0.0651], ["N", 0.1667, 0.8333, 0.0651], ["N", 0.0, 0.0, 0.0651], ["N", 0.1667, 0.3333, 0.0651], ["N", 0.3333, 0.6667, 0.0651], ["N", 0.3333, 0.1667, 0.0651], ["N", 0.5, 0.5, 0.0651], ["N", 0.6667, 0.8333, 0.0651], ["N", 0.5, 0.0, 0.0651], ["N", 0.6667, 0.3333, 0.0651], ["N", 0.8333, 0.6667, 0.0651], ["N", 0.8333, 0.1667, 0.0651], ["Ga", 0.0, 0.5, 0.1045], ["Ga", 0.1667, 0.8333, 0.1045], ["Ga", 0.0, 0.0, 0.1045], ["Ga", 0.1667, 0.3333, 0.1045], ["Ga", 0.3333, 0.6667, 0.1045], ["Ga", 0.3333, 0.1667, 0.1045], ["Ga", 0.5, 0.5, 0.1045], ["Ga", 0.6667, 0.8333, 0.1045], ["Ga", 0.5, 0.0, 0.1045], ["Ga", 0.6667, 0.3333, 0.1045], ["Ga", 0.8333, 0.6667, 0.1045], ["Ga", 0.8333, 0.1667, 0.1045], ["N", 0.1667, 0.6667, 0.1173], ["N", 0.3333, 1.0, 0.1173], ["N", 0.1667, 0.1667, 0.1173], ["N", 0.3333, 0.5, 0.1173], ["N", 0.5, 0.8333, 0.1173], ["N", 0.5, 0.3333, 0.1173], ["N", 0.6667, 0.6667, 0.1173], ["N", 0.8333, 1.0, 0.1173], ["N", 0.6667, 0.1667, 0.1173], ["N", 0.8333, 0.5, 0.1173], ["N", 0.0, 0.8333, 0.1173], ["N", 1.0, 0.3333, 0.1173], ["Ga", 0.1667, 0.6667, 0.1567], ["Ga", 0.3333, 1.0, 0.1567], ["Ga", 0.1667, 0.1667, 0.1567], ["Ga", 0.3333, 0.5, 0.1567], ["Ga", 0.5, 0.8333, 0.1567], ["Ga", 0.5, 0.3333, 0.1567], ["Ga", 0.6667, 0.6667, 0.1567], ["Ga", 0.8333, 1.0, 0.1567], ["Ga", 0.6667, 0.1667, 0.1567], ["Ga", 0.8333, 0.5, 0.1567], ["Ga", 0.0, 0.8333, 0.1567], ["Ga", 1.0, 0.3333, 0.1567], ["N", 0.0, 0.5, 0.1696], ["N", 0.1667, 0.8333, 0.1696], ["N", 0.0, 0.0, 0.1696], ["N", 0.1667, 0.3333, 0.1696], ["N", 0.3333, 0.6667, 0.1696], ["N", 0.3333, 0.1667, 0.1696], ["N", 0.5, 0.5, 0.1696], ["N", 0.6667, 0.8333, 0.1696], ["N", 0.5, 0.0, 0.1696], ["N", 0.6667, 0.3333, 0.1696], ["N", 0.8333, 0.6667, 0.1696], ["N", 0.8333, 0.1667, 0.1696], ["Ga", 0.0, 0.5, 0.2089], ["Ga", 0.1667, 0.8333, 0.2089], ["Ga", 0.0, 0.0, 0.2089], ["Ga", 0.1667, 0.3333, 0.2089], ["Ga", 0.3333, 0.6667, 0.2089], ["Ga", 0.3333, 0.1667, 0.2089], ["Ga", 0.5, 0.5, 0.2089], ["Ga", 0.6667, 0.8333, 0.2089], ["Ga", 0.5, 0.0, 0.2089], ["Ga", 0.6667, 0.3333, 0.2089], ["Ga", 0.8333, 0.6667, 0.2089], ["Ga", 0.8333, 0.1667, 0.2089], ["N", 0.1667, 0.6667, 0.2218], ["N", 0.3333, 1.0, 0.2218], ["N", 0.1667, 0.1667, 0.2218], ["N", 0.3333, 0.5, 0.2218], ["N", 0.5, 0.8333, 0.2218], ["N", 0.5, 0.3333, 0.2218], ["N", 0.6667, 0.6667, 0.2218], ["N", 0.8333, 1.0, 0.2218], ["N", 0.6667, 0.1667, 0.2218], ["N", 0.8333, 0.5, 0.2218], ["N", 0.0, 0.8333, 0.2218], ["N", 1.0, 0.3333, 0.2218], ["H", 0.3333, 1.0, 0.2423], ["H", 0.1667, 0.1667, 0.2423], ["H", 0.3333, 0.5, 0.2423], ["H", 0.5, 0.8333, 0.2423], ["H", 0.6667, 0.6667, 0.2423], ["H", 0.6667, 0.1667, 0.2423], ["H", 0.8333, 0.5, 0.2423], ["H", 0.0, 0.8333, 0.2423], ["H", 1.0, 0.3333, 0.2423], ["B", 0.2067, 0.402, 0.9086], ["O", 0.4634, 0.7985, 0.8076], ["O", 0.3494, 0.5001, 0.6913], ["B", 0.4592, 0.7064, 0.7885], ["B", 0.1421, 0.6515, 0.7192], ["O", 0.8771, 0.2165, 0.6524], ["Al", 0.6247, 0.6616, 0.7522], ["Al", 0.8416, 0.9654, 0.7456], ["N", 0.4096, 0.2727, 0.7476], ["Al", 0.3443, 0.3699, 0.617], ["O", 0.0241, 0.534, 0.5996], ["B", 0.8093, 0.1755, 0.9408], ["O", 0.5272, 0.2584, 0.6411], ["O", 0.4661, 0.706, 0.7183], ["Al", 0.0207, 0.9414, 0.9173], ["B", 0.4053, 0.7882, 0.7164], ["O", 0.7934, 0.6281, 0.5959], ["O", 0.8059, 0.6141, 0.7959], ["B", 0.6016, 0.1988, 0.6519], ["O", 0.071, 0.6385, 0.9244], ["O", 0.6236, 0.7742, 0.5995], ["N", 0.762, 0.1452, 0.9165], ["O", 0.2978, 0.7273, 0.844], ["B", 0.8846, 0.941, 0.8699], ["O", 0.2608, 0.1871, 0.8259], ["B", 0.9795, 0.1838, 0.6571], ["O", 0.826, 0.7979, 0.8716], ["O", 0.9591, 0.109, 0.7274], ["B", 0.8738, 0.532, 0.7161], ["B", 0.6324, 0.1265, 0.9078], ["B", 0.72, 0.1488, 0.8174], ["O", 0.0187, 0.0877, 0.9694], ["O", 0.3886, 0.245, 0.603], ["O", 0.4765, 0.9277, 0.722], ["B", 0.5512, 0.15, 0.9509], ["B", 0.5933, 0.2447, 0.7998], ["O", 0.8389, 0.9916, 0.8492], ["B", 0.2748, 0.1341, 0.6883], ["B", 0.3432, 0.4059, 0.9504], ["O", 0.3127, 0.9125, 0.6411], ["O", 0.307, 0.2692, 0.6899], ["B", 0.4884, 0.9768, 0.8692], ["B", 0.8128, 0.2371, 0.6741], ["O", 0.0595, 0.9596, 0.5981], ["B", 0.4215, 0.8227, 0.831], ["B", 0.0343, 0.7517, 0.6919], ["O", 0.3377, 0.5853, 0.7831], ["B", 0.7767, 0.7526, 0.9516], ["O", 0.347, 0.4027, 0.6498], ["N", 0.83, 0.1978, 0.8333], ["O", 0.5073, 0.9489, 0.843], ["B", 0.0879, 0.6738, 0.7635], ["O", 0.7735, 0.783, 0.7311], ["O", 0.8207, 0.3997, 0.7259], ["B", 0.6103, 0.0164, 0.7323], ["O", 0.9494, 0.806, 0.6988], ["O", 0.0825, 0.6534, 0.7918], ["O", 0.5161, 0.0257, 0.9632], ["O", 0.4628, 0.2057, 0.8076], ["B", 0.7029, 0.496, 0.7849], ["B", 0.3341, 0.3874, 0.6763], ["O", 0.0356, 0.5267, 0.9647], ["Al", 0.8637, 0.3733, 0.8494], ["B", 0.5047, 0.6582, 0.9606], ["B", 0.1918, 0.225, 0.8084], ["O", 0.2571, 0.061, 0.6656], ["O", 0.1372, 0.8129, 0.6733], ["O", 0.6296, 0.1363, 0.8], ["B", 0.4419, 0.9871, 0.6291], ["O", 0.7952, 0.6563, 0.9645], ["B", 0.0012, 0.9907, 0.7947], ["O", 0.1831, 0.3255, 0.5997], ["O", 0.0383, 0.906, 0.8078], ["O", 0.784, 0.5855, 0.7167], ["O", 0.0327, 0.755, 0.7575], ["B", 0.5994, 0.6564, 0.6118], ["B", 0.4995, 0.4142, 0.7497], ["B", 0.8084, 0.6866, 0.6204], ["O", 0.1235, 0.2639, 0.9055], ["N", 0.6113, 0.5037, 0.766], ["O", 0.0063, 0.1518, 0.6818], ["N", 0.8513, 0.225, 0.7009], ["O", 0.3159, 0.4487, 0.9269], ["N", 0.9818, 0.0264, 0.8895], ["B", 0.8387, 0.7273, 0.7155], ["O", 0.6551, 0.1597, 0.732], ["B", 0.7519, 0.6658, 0.8672], ["Al", 0.9698, 0.7493, 0.7909], ["O", 0.4762, 0.3334, 0.8476], ["B", 0.1425, 0.144, 0.9553], ["B", 0.0371, 0.1711, 0.8861], ["O", 0.1233, 0.7851, 0.6], ["B", 0.0886, 0.5194, 0.8856], ["O", 0.5434, 0.1495, 0.9232], ["O", 0.9591, 0.4322, 0.8794], ["O", 0.9685, 0.5084, 0.8278], ["B", 0.0498, 0.227, 0.611], ["B", 0.2369, 0.9289, 0.661], ["B", 0.0536, 0.5338, 0.8075], ["O", 0.6849, 0.6601, 0.6327], ["O", 0.1284, 0.7798, 0.9634], ["O", 0.261, 0.3608, 0.7992], ["N", 0.6809, 0.5345, 0.8649], ["O", 0.5567, 0.0627, 0.646], ["O", 0.6886, 0.9687, 0.7425], ["O", 0.8561, 0.8439, 0.9336], ["O", 0.0776, 0.836, 0.9016], ["O", 0.5759, 0.7452, 0.7745], ["O", 0.4742, 0.5142, 0.9622], ["B", 0.1417, 0.6582, 0.6024], ["B", 0.8938, 0.1335, 0.8482], ["O", 0.6904, 0.3326, 0.8483], ["O", 0.9022, 0.9318, 0.7748], ["B", 0.5207, 0.2683, 0.6138], ["N", 0.0145, 0.6253, 0.7058], ["O", 0.2696, 0.7276, 0.7076], ["O", 0.71, 0.2712, 0.6691], ["O", 0.1409, 0.6764, 0.8807], ["O", 0.6333, 0.3039, 0.5989], ["O", 0.9319, 0.1714, 0.5969], ["O", 0.647, 0.7621, 0.9614], ["B", 0.2705, 0.7661, 0.8682], ["O", 0.1378, 0.6148, 0.7461], ["B", 0.6193, 0.4003, 0.8538], ["O", 0.0638, 0.1914, 0.6364], ["O", 0.1613, 0.0713, 0.9361], ["O", 0.4582, 0.9907, 0.6023], ["B", 0.0392, 0.8409, 0.6101], ["O", 0.8554, 0.2112, 0.9647], ["O", 0.4883, 0.5242, 0.6018], ["O", 0.276, 0.0743, 0.7133], ["O", 0.196, 0.5055, 0.8954], ["O", 0.4871, 0.5203, 0.7309], ["O", 0.4016, 0.6839, 0.9651], ["O", 0.361, 0.8841, 0.8814], ["O", 0.0084, 0.2226, 0.8631], ["O", 0.5934, 0.0847, 0.8812], ["B", 0.9388, 0.1615, 0.7047], ["B", 0.0944, 0.7294, 0.9045], ["B", 0.0777, 0.6507, 0.9522], ["B", 0.7754, 0.2615, 0.7209], ["B", 0.4033, 0.2459, 0.8275], ["O", 0.6939, 0.3684, 0.7909], ["O", 0.5903, 0.2725, 0.9647], ["O", 0.2739, 0.6837, 0.6], ["O", 0.9415, 0.774, 0.63], ["B", 0.4248, 0.568, 0.713], ["N", 0.257, 0.2831, 0.9663], ["B", 0.3407, 0.1717, 0.7316], ["O", 0.1068, 0.4498, 0.8007], ["O", 0.0611, 0.1331, 0.7991], ["B", 0.2338, 0.4658, 0.7943]]}, "definitions": "The barrier for holes is the channel's valence edge less the insulator's, and that for electrons is the insulator's conduction edge less the channel's. By our own rule, the glass's valence edge passes over one filled level for every 20 anions, which in oxides usually puts it 0.2 to 0.7 eV under the highest, and with nitrogen can put it further. Its conduction edge passes over up to as many empty levels that are spread over fewer than ten atoms.", "run_times": ["r²SCAN and HSE06 on the channel's crystal (4 atoms): 11 s on 16 vCPUs (Intel Xeon).", "melt, quench and vibrations of the glass with PET-MAD, 6 runs (136 atoms): 2,323 to 4,282 s each on 4 vCPUs (AMD EPYC).", "r²SCAN relaxation of the glass in the DFT code, 6 runs (136 atoms): 368 to 772 s each on 16 vCPUs (Intel Xeon).", "levels of the glass in the DFT code, once with HSE06 and twice with dielectric-dependent PBE0, 6 runs (136 atoms): 414 to 582 s each on 16 vCPUs (Intel Xeon).", "melt and quench of the insulator on the channel with PET-MAD, 10 runs (320 atoms): 1,264 to 1,703 s each on 16 vCPUs (AMD EPYC, Intel Xeon).", "r²SCAN relaxation of the stack in the DFT code, 10 runs (410 atoms): 531 to 2,457 s each on 16 vCPUs (Intel Xeon)."]}